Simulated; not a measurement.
{"formula": "Zn2P2Se6", "space_group": "R-3", "property": "electric field gradients and quadrupole couplings", "method": {"name": "r²SCAN+rVV10", "program": "dft", "known_error": "In our tests on 74 crystals, 83 quadrupole couplings of various elements lay typically 10% from the measured ones, and within 25% four times in five, though small ones can be far off."}, "notes": ["The gradients are for atoms at rest. Vzz is the tensor's principal value of largest size. A coupling is the size of eQVzz/h, for the isotope's tabulated quadrupole moment Q (Stone, IAEA, INDC(NDS)-0833, 2021).", "The remaining notes are on the crystal's structure and ground state.", "The gap in r²SCAN+rVV10 is typically 20 to 30% too narrow, by our tests."], "caution": "The crystal's structure or ground state is in some doubt; see the notes after the results.", "structure": {"cell": {"a": 6.277, "c": 20.019}, "sites": [["Zn", "6c", 0, 0, 0.1675], ["P", "6c", 0, 0, 0.4445], ["Se", "18f", 0.0035, 0.3313, 0.917]], "relaxed_in": "r²SCAN+rVV10", "starting_structure": "a calculated one from the Open Quantum Materials Database"}, "values": {"sites": {"Zn": {"Vzz_1e21_V_per_m2": -0.92, "asymmetry": 0.0, "Vzz_axis": "along c", "isotope": "67Zn", "quadrupole_coupling_size_MHz": 2.71, "highest_NQR_line_MHz": 0.812}, "P": {"Vzz_1e21_V_per_m2": -0.36, "asymmetry": 0.0}, "Se": {"Vzz_1e21_V_per_m2": 43.9, "asymmetry": 0.06}}}, "ground_state": {"method": "r²SCAN+rVV10", "program": "dft", "energy_above_hull_meV_per_atom": 0, "magnetic_order": "none"}, "notes_on_the_results": {"notes": ["The remaining notes are on the crystal's structure and ground state.", "Learned potentials relaxed some other structures of this formula and put them higher, and DFT didn't calculate them, so one may still be lower."]}, "run_times": {"this_property": ["r²SCAN+rVV10 single point with electric field gradients (10 atoms, 196 k-points): 23 s on 4 vCPUs (AMD EPYC)."]}}